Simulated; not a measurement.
{"formula": "PdAu6In", "space_group": "Amm2", "property": "Bader charges", "method": {"name": "r²SCAN, with Bader's analysis of the density", "program": "our DFT code", "known_error": "In our tests on over 100 crystals, our DFT code's and VASP's mean charges of an element differed by 0.01 e in the median, and by about 0.3 e at most, in perchlorates, where our DFT code's match a calculation with all the electrons."}, "notes": ["Sites are numbered by element in the order of the structure's list, and are given only where an element's atoms differ by 0.05 e or more.", "A Bader charge is not an oxidation state: in a salt it's usually smaller, and in an alloy it also counts how the atoms share the space.", "Our own script averages the atoms' charges, and gives any maximum of the density on a bond between two like atoms of a non-metal or metalloid to those atoms.", "Electrons between the atoms, as in an electride, count as an atom's unless the density has a maximum there.", "The values leave out spin–orbit coupling."], "structure": {"cell": {"a": 4.858, "b": 5.741, "c": 10.06}, "sites": [["Pd", "2a", 0, 0, 0], ["Au", "2b", 0.5, 0, 0.1619], ["Au", "2b", 0.5, 0, 0.6638], ["Au", "4d", 0, 0.25, 0.2494], ["Au", "4e", 0.5, 0.2468, 0.9139], ["In", "2a", 0, 0, 0.4984]], "relaxed_in": "r²SCAN", "starting_structure": "a calculated one from the Alexandria database"}, "values": {"mean_charges_e": {"Pd": -0.06, "Au": -0.14, "In": 0.92}, "charges_of_unlike_sites_e": {"Au1": -0.03, "Au2": -0.12, "Au3": -0.2, "Au4": -0.16}, "mean_basin_volumes_Å3": {"Pd": 16.3, "Au": 18.2, "In": 15.0}}, "ground_state": {"method": "r²SCAN", "program": "our DFT code", "energy_above_hull_meV_per_atom": 22, "magnetic_order": "none"}, "run_times": {"this_property": ["Our DFT code, r²SCAN single point with Bader charges (8 atoms, 640 k-points): 46 s on 4 vCPUs (AMD EPYC)."]}}